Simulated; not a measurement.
{"conductor": "TiSi2 (C54)", "space_group": "Fddd (70)", "shape": "a free-standing (111) film with both faces ending in Si that, as cut, lies 0.28 Å above the next layer, of Si", "atoms_in_the_bare_cut's_repeat": "Ti6Si14", "cover_on_the_upper_face": "N", "nominal_thickness_nm_at_r²SCAN's_lattice": 1.24, "series": ["The (111) films of TiSi2 (C54) with both faces ending in Si that, as cut, lies 0.28 Å above the next layer, of Si, with N on the upper face", "Covers on the 1.24 nm (111) film of TiSi2 (C54) with both faces ending in Si that, as cut, lies 0.28 Å above the next layer, of Si"], "about": "The ballistic conductance counts the channels that are open along the current, with the atoms at rest. It's the most that this perfect periodic structure could pass, with ideal contacts, and isn't a resistivity: a real line conducts far less once it's longer than a mean free path, and roughness can scatter its surface's states most.", "method": "Plane-wave PAW DFT in VASP, in r²SCAN, PBEsol and RPBE, at 450 eV, with the datasets N, Si and Ti_pv, about 13 Å of vacuum and no dipole correction. The structure is r²SCAN's, and in PBEsol and RPBE it's scaled evenly to that method's own bulk volume, without being relaxed again. The self-consistent run, which gives the work function, has a Gaussian smearing of 0.06 eV, and k-points that span 60 Å or more. In its fixed potential we took the bands and their slopes at 202 k-points in r²SCAN. Our own script then continued each level linearly across its cell of that mesh, found the chemical potential at 300 K, and averaged the number of open channels over the electrons' energies. The bulk's values are calculated likewise, along the same direction. The nominal thickness is that of a layer that holds the conductor's atoms at the bulk's mean volume for an atom. The adsorption energy is over the bare film and half of a molecule of N2, at 0 K and with no zero-point energy, so a negative one binds. 1 fΩ m² is 10⁻¹⁵ Ω m², and one quantum is 77.5 µS.", "structure_found_by": "It's a flat cut through the crystal. It keeps r²SCAN's bulk lattice along its plane, in the shortest repeat. PBEsol relaxed all its atoms, both as cut and from a shaken start with no symmetry. The shaken one ended no lower, to within 7 meV, so r²SCAN then relaxed the other. Longer repeats and other packings weren't searched, so it needn't be the lowest form, and a real film might reconstruct or break up. One N atom in each repeat was then set on the upper face at 6 places in turn, and the whole film was shaken and relaxed in PBEsol. Those ended up to 0.84 eV apart, and r²SCAN relaxed the lowest, in any symmetry that it nearly had and that cost it no energy. It did the same for the next that was over 0.02 eV higher, and this is the lower of the two. Other coverages, other orders and starts beneath the face weren't tried. The cover has one atom in each repeat of the bare film, or 4.4 per nm². It's perfectly ordered, so it changes the bands but scatters nothing. Its atoms lie 4.8 Å apart, in rows that are 4.7 Å apart and run at 0° to [1-10] and 76° to [10-1]. r²SCAN's relaxation has 0.1 eV of smearing, and k-points that span 40 Å or more. With those it also tried a start with parallel moments and one with mixed signs. No moment of 0.1 μB stayed that lowers the cell by 3 meV, so the final runs start with no spin.", "tests": "Our sums gave free electrons' exact conductance within 1% in one, two and three dimensions, but they can miscount at a node or a small gap, usually upwards, unless the mesh there is very fine. Several metals' bulk conductances are within about 1% of those that a second code, our DFT code, gave by another method, and CoSi's and CuAl2's within 3%. A finer mesh moved most tested bulks' by at most about 1%. In seven films, of Cu, Ru, Mo, NiAl, MoP, CoSi and NbAs, a cutoff of 600 eV, 5 Å more vacuum, denser k-points or a finer mesh for the bands moved r²SCAN's conductance by at most 1.1%, its excess energy by 0.4% and its work function by 0.03 eV (0.7%). ", "lab_check": "The conductance hasn't been checked against measurements. The work functions missed our check, on 24 clean faces of ten elements, in films of 1.5 nm or more, against Derry, Kern and Worth's recommended values (as arXiv:1902.07811 quotes them). On average r²SCAN's were 0.28 eV (5.9%) off, PBEsol's 0.20 eV (4.2%) and RPBE's 0.41 eV (8.7%), mostly too low, where our mark was 5%. Their changes between faces were 38 to 43% off, against a mark of 35%, though about 89% had the right sign.", "doubts": ["Some of these results are doubtful; see the notes after them."], "results": {"r²SCAN": {"ballistic_conductance_along": {"[1-10]": {"in_quanta_of_2e2_over_h_per_nm_of_width": 6.12, "per_area_of_the_cross_section_per_fOhm_m2": 0.382, "the_bulk's_per_fOhm_m2": 0.622, "over_the_bulk's": 0.615, "over_the_bare_film's": 0.83, "quanta_with_the_chemical_potential_shifted_by_eV": {"-0.2": 6.97, "-0.1": 6.81, "+0.1": 6.11, "+0.2": 6.15}, "conductivity_over_the_bulk's_if_all_states_had_one_lifetime": 0.308}, "[10-1]": {"in_quanta_of_2e2_over_h_per_nm_of_width": 5.58, "per_area_of_the_cross_section_per_fOhm_m2": 0.349, "the_bulk's_per_fOhm_m2": 0.583, "over_the_bulk's": 0.598, "over_the_bare_film's": 0.909, "quanta_with_the_chemical_potential_shifted_by_eV": {"-0.2": 6.19, "-0.1": 6.35, "+0.1": 5.07, "+0.2": 4.83}, "conductivity_over_the_bulk's_if_all_states_had_one_lifetime": 0.285}}, "density_of_states_at_the_chemical_potential_per_eV_and_atom_of_the_conductor": 0.408, "the_bulk's_density_of_states": 0.356, "mean_of_the_two_faces'_work_functions_eV": 4.9, "adsorption_energy_eV_per_atom": -1.34}, "PBEsol": {"lengths_scaled_by": 0.9958, "ballistic_conductance_along": {"[1-10]": {"in_quanta_of_2e2_over_h_per_nm_of_width": 6.25, "per_area_of_the_cross_section_per_fOhm_m2": 0.392, "the_bulk's_per_fOhm_m2": 0.624, "over_the_bulk's": 0.628, "over_the_bare_film's": 0.859, "quanta_with_the_chemical_potential_shifted_by_eV": {"-0.2": 6.94, "-0.1": 6.88, "+0.1": 6.18, "+0.2": 6.16}, "conductivity_over_the_bulk's_if_all_states_had_one_lifetime": 0.312}, "[10-1]": {"in_quanta_of_2e2_over_h_per_nm_of_width": 5.52, "per_area_of_the_cross_section_per_fOhm_m2": 0.346, "the_bulk's_per_fOhm_m2": 0.586, "over_the_bulk's": 0.591, "over_the_bare_film's": 0.894, "quanta_with_the_chemical_potential_shifted_by_eV": {"-0.2": 6.1, "-0.1": 6.2, "+0.1": 5.04, "+0.2": 4.56}, "conductivity_over_the_bulk's_if_all_states_had_one_lifetime": 0.279}}, "density_of_states_at_the_chemical_potential_per_eV_and_atom_of_the_conductor": 0.447, "the_bulk's_density_of_states": 0.38, "mean_of_the_two_faces'_work_functions_eV": 4.85, "adsorption_energy_eV_per_atom": -1.29}, "RPBE": {"lengths_scaled_by": 1.0101, "ballistic_conductance_along": {"[1-10]": {"in_quanta_of_2e2_over_h_per_nm_of_width": 6.15, "per_area_of_the_cross_section_per_fOhm_m2": 0.381, "the_bulk's_per_fOhm_m2": 0.613, "over_the_bulk's": 0.621, "over_the_bare_film's": 0.844, "quanta_with_the_chemical_potential_shifted_by_eV": {"-0.2": 7.01, "-0.1": 6.77, "+0.1": 6.08, "+0.2": 5.91}, "conductivity_over_the_bulk's_if_all_states_had_one_lifetime": 0.311}, "[10-1]": {"in_quanta_of_2e2_over_h_per_nm_of_width": 5.58, "per_area_of_the_cross_section_per_fOhm_m2": 0.345, "the_bulk's_per_fOhm_m2": 0.576, "over_the_bulk's": 0.6, "over_the_bare_film's": 0.913, "quanta_with_the_chemical_potential_shifted_by_eV": {"-0.2": 6.29, "-0.1": 6.3, "+0.1": 5.07, "+0.2": 4.64}, "conductivity_over_the_bulk's_if_all_states_had_one_lifetime": 0.288}}, "density_of_states_at_the_chemical_potential_per_eV_and_atom_of_the_conductor": 0.459, "the_bulk's_density_of_states": 0.397, "mean_of_the_two_faces'_work_functions_eV": 4.75, "adsorption_energy_eV_per_atom": -0.84}}, "agreement_on_the_conductance_per_area": {"[1-10]": {"range_across_methods_as_percent_of_their_mean": 3, "it_is": "below the bulk's in every method"}, "[10-1]": {"range_across_methods_as_percent_of_their_mean": 1, "it_is": "below the bulk's in every method"}}, "inside_the_film": {"about": "In r²SCAN. The shares of the conductance along [1-10] weigh each state by its projections on the atoms' spheres, which favour d orbitals.", "layers": 20, "spacings_of_the_top_layers_in_the_bulk_and_here_A": [[0.279, 0.614], [0.93, 1.042], [0.326, 0.129]], "the_cover": {"atoms_per_nm2": 4.4, "height_over_the_conductor's_highest_atom_A": -0.14, "bonds_within_1.25_times_its_shortest_A": {"Si": [1.72, 1.73], "Ti": [2.01]}, "percent_of_the_conductance": 2.9}, "percent_of_the_conductance_by_layer_from_the_top": [["Si", 1.8], ["Si", 2.3], ["Si", 1.5], ["Ti", 10.5], ["Ti", 14.6], ["Si", 1.6], ["Si", 1.1], ["Si", 1.5], ["Si", 1.3], ["Ti", 10.2], ["Ti", 10.8], ["Si", 1.3], ["Si", 1.4], ["Si", 1.1], ["Si", 1.3], ["Ti", 14.3], ["Ti", 12.7], ["Si", 2.2], ["Si", 3.1], ["Si", 2.5]]}, "structure_in_r²SCAN": {"repeat_A": [[4.7607, 0.0, 0.0], [1.2005, 4.7372, 0.0]], "currents'_directions": {"[1-10]": [1.0, 0.0, 0.0], "[10-1]": [0.246, 0.969, 0.0]}, "atoms_A": [["Si", 3.089, 3.573, 7.513], ["Si", 3.555, 1.277, 7.85], ["Si", 5.898, 3.376, 8.864], ["Ti", 5.933, 0.846, 9.031], ["Ti", 3.591, 2.783, 10.04], ["Si", 4.775, 5.013, 10.278], ["Si", 5.991, 2.174, 11.241], ["Si", 7.098, 4.423, 11.51], ["Si", 3.522, 1.587, 12.457], ["Ti", 4.739, 3.792, 12.777], ["Ti", 5.928, 0.983, 13.718], ["Si", 7.153, 3.183, 14.007], ["Si", 4.778, 5.122, 14.948], ["Si", 4.685, 2.614, 15.227], ["Si", 7.088, 4.498, 16.156], ["Ti", 7.092, 1.996, 16.458], ["Ti", 4.641, 3.899, 17.508], ["Si", 4.75, 1.35, 17.637], ["Si", 6.992, 3.384, 18.679], ["Si", 3.082, 1.183, 19.293], ["N", 2.383, -0.382, 19.155]]}, "notes_on_the_results": {"doubts": ["Of the bare film. An atom moved by 0.7 Å from the ideal cut, so this has partly rebuilt itself, and may no longer have the named faces or the crystal's packing."]}, "run_times": ["r²SCAN relaxation of a bulk crystal, in VASP, 4 runs (2 to 6 atoms): 14 to 345 s each on 16 vCPUs (AMD EPYC, Intel Xeon).", "r²SCAN bands of a bulk crystal, in VASP (6 atoms): 865 s on 32 vCPUs (AMD EPYC).", "PBEsol relaxation of a bulk crystal, in VASP, 4 runs (2 to 6 atoms): 5 to 232 s each on 16 vCPUs (AMD EPYC, Intel Xeon).", "PBEsol bands of a bulk crystal, in VASP (6 atoms): 338 s on 32 vCPUs (Intel Xeon).", "RPBE relaxation of a bulk crystal, in VASP, 4 runs (2 to 6 atoms): 10 to 154 s each on 16 vCPUs (AMD EPYC, Intel Xeon).", "RPBE bands of a bulk crystal, in VASP (6 atoms): 447 s on 32 vCPUs (AMD EPYC).", "PBEsol relaxation of a film, in VASP, 2 runs (20 atoms): 1,814 to 2,645 s each on 16 vCPUs (AMD EPYC, Intel Xeon).", "r²SCAN relaxation of a film, in VASP (20 atoms): 5,435 s on 16 vCPUs (AMD EPYC).", "r²SCAN single point of a film, in VASP, 3 runs (20 atoms): 2,053 to 4,209 s each on 16 vCPUs (AMD EPYC, Intel Xeon).", "r²SCAN bands of a film, in VASP (20 atoms): 7,223 s on 16 vCPUs (Intel Xeon).", "r²SCAN single point of a bulk crystal, in VASP, 2 runs (2 to 6 atoms): 27 to 905 s each on 16 vCPUs (AMD EPYC).", "PBEsol bands of a film, in VASP (20 atoms): 2,662 s on 16 vCPUs (Intel Xeon).", "PBEsol single point of a bulk crystal, in VASP, 2 runs (2 to 6 atoms): 9 to 405 s each on 16 vCPUs (AMD EPYC, Intel Xeon).", "RPBE bands of a film, in VASP, 2 runs (20 to 21 atoms): 1,248 to 1,321 s each on 32 vCPUs (AMD EPYC, Intel Xeon).", "RPBE single point of a bulk crystal, in VASP, 2 runs (2 to 6 atoms): 9 to 542 s each on 16 vCPUs (AMD EPYC, Intel Xeon).", "PBEsol relaxation of a film, in VASP, 8 runs (21 atoms): 181 to 2,831 s each on 32 vCPUs (AMD EPYC, Intel Xeon).", "PBEsol relaxation of a film, in VASP, which ended unfinished, 2 runs (21 atoms): 2,244 to 2,649 s each on 32 vCPUs (AMD EPYC).", "r²SCAN relaxation of a film, in VASP, 2 runs (21 atoms): 2,718 to 3,524 s each on 32 vCPUs (AMD EPYC).", "r²SCAN single point of a film, in VASP, 4 runs (21 atoms): 1,300 to 1,858 s each on 32 vCPUs (AMD EPYC, Intel Xeon).", "r²SCAN bands of a film, in VASP (21 atoms): 5,912 s on 32 vCPUs (AMD EPYC).", "r²SCAN relaxation of a molecule, in VASP, 2 runs (2 atoms): 21 to 35 s each on 16 vCPUs (AMD EPYC).", "r²SCAN single point of a molecule, in VASP (2 atoms): 20 s on 16 vCPUs (AMD EPYC).", "PBEsol bands of a film, in VASP (21 atoms): 1,035 s on 32 vCPUs (Intel Xeon).", "PBEsol single point of a film, in VASP (20 atoms): 674 s on 16 vCPUs (Intel Xeon).", "PBEsol relaxation of a molecule, in VASP, 2 runs (2 atoms): 8 to 25 s each on 16 vCPUs (AMD EPYC, Intel Xeon).", "PBEsol single point of a molecule, in VASP (2 atoms): 11 s on 16 vCPUs (AMD EPYC).", "RPBE single point of a film, in VASP (20 atoms): 400 s on 32 vCPUs (Intel Xeon).", "RPBE relaxation of a molecule, in VASP, 2 runs (2 atoms): 7 to 18 s each on 16 vCPUs (AMD EPYC, Intel Xeon).", "RPBE single point of a molecule, in VASP (2 atoms): 19 s on 16 vCPUs (AMD EPYC)."]}